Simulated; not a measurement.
{"material": "amorphous SiO₂/largely crystalline HfO₂ with an oxide layer of 50% Sc and 50% Ta, at 10.9×10¹⁴ cations/cm²", "family": "thinner and thicker dipole layers between amorphous silica and largely crystalline hafnia", "design": {"dopant": "Ta", "codopant": "Sc", "share": 50, "cations": 12}, "added_cations_1e14_per_cm2": {"Sc": 5.44, "Ta": 5.44}, "method": "Learned potentials made this structure. NEP89 quenched the two films, and PET-MAD relaxed them, and then, with every mass set to 25 u, melted the middle of the stack at 5000 K, held it at 3200 K for 4.5 ps, cooled it to 1400 K in 9 ps and then to 100 K, and relaxed it. r²SCAN at 500 eV (PAW, Γ point, dipole correction) then relaxed it for up to 12 steps, towards 0.12 eV/Å. Atoms tagged 0 stayed where the potentials put them, and those tagged 2 moved as one body. The undoped stacks' and crystalline oxides' values were calculated beforehand in the DFT code, with the same PAW files. A threshold shift is the vacuum step of a blank, which is the same stack with a layer of HfO₂, less this stack's. The blank's layer has as many cations as this one. What HSE06 adds to the blank is taken from a blank with eight. No cell was tested for whether bonds still join the silica to the hafnia.", "check_against_measurements": "At this dose the method failed its check. With La, Al and Y, mean shifts from the blank were 0.37 V off, where predicting no shift gives 0.29, though the three came out in the measured order. From the stack with no layer, which wasn't the check's zero, they were 0.20 V off. The measured values were interpolated or scaled from other doses, and the other elements and quantities are unchecked at this one. Measured with Sc alone, in other stacks: −0.05 V for a whole film of its oxide, with fixed charge taken out (Adachi et al., ECS Transactions 11(4), 157, 2007). Measured with Ta alone, in other stacks: about +0.1 V from a cap of unknown dose (Sato et al., VLSI Symposium 2008).", "limits": "There is no silicon channel, gate metal or fixed charge, and the layer was put at the interface by hand. The potentials have no explicit long-range electrostatics. PET-MAD's energies favour large dipoles more than r²SCAN's do, so it probably exaggerates differences between layers. The slab's free faces can set its gap. The melt's height is fixed by an assumed volume for each oxide, which the added thickness mostly repeats.", "note": "This is one small glass. Its step scatters from glass to glass by 0.6 to 1.2 V, depending on the layer, so only the mean of many is a prediction. A state's shares are as the DFT code divides it among the atoms, and another division would give other shares.", "zero_of_the_shifts": "The blank only adds HfO₂ to HfO₂, which should shift nothing, yet its vacuum step lies 0.41 ± 0.05 V from that of the stack with no layer, for an unknown cause. So the zero of these shifts is unsure by about that much, and those from the blank were mostly more negative than the measured ones. This layer's mean shift is negative from the blank and positive from the stack with no layer, so the calculation doesn't show which way it moves a threshold.", "threshold_shift_of_all_cells_V": {"mean": -0.111, "standard_error": 0.075, "cells": 128, "mean_from_the_stack_with_no_layer": 0.299}, "r2SCAN": {"vacuum_step_hafnia_less_silica_eV": -2.817, "slab_gap_eV": 2.404, "highest_filled_state_shares": {"O": 0.95, "Si": 0.05, "Hf": 0.0, "Sc": 0.0, "Ta": 0.0}, "lowest_empty_state_shares": {"O": 0.36, "Si": 0.0, "Hf": 0.07, "Sc": 0.01, "Ta": 0.55}, "threshold_shift_V": 1.806, "largest_force_left_eV_per_angstrom": 0.074, "dopants": {"Sc": {"effective_coordination_number": 5.16, "oxygen_bond_angstrom": 2.092, "share_of_its_oxygens_on_Si": 0.31, "share_of_its_oxygens_on_Hf": 0.46}, "Ta": {"effective_coordination_number": 4.94, "oxygen_bond_angstrom": 1.934, "share_of_its_oxygens_on_Si": 0.1, "share_of_its_oxygens_on_Hf": 0.66}}, "Si_O_Si_bridges": 43, "oxygens_on_one_Si": 11, "O_O_bonds": 0}, "structure_from_the_learned_potentials": {"cell_angstrom": [10.5, 10.5, 31.0], "elements": "O O Si O O O O O O Si Si O Si Si Si O O O Si O O O Si O O O Si Si O O Si O O O Si O Si O O Si O O O O O Si O Si O Si Si O O Si Si Si O O O O O Si O O O O Si Si O O O O Hf O O Hf Hf O O Hf O O O Hf O O O O O O O O O Hf O O O Hf Hf O O Hf O Hf O O Hf O Hf O Hf O O O Hf O Hf Hf O O O O O Hf Hf O Hf Hf Hf Hf O O O O O O Hf O O O O Hf O O Sc O Sc O Ta O O O O O Sc Ta O Ta O O Ta O O O Ta O Sc O O O O O O Sc O O Sc Ta O O", "tags": "011110111000001011111011111000010110111000100010011000110110111011010101211221211111222112112222112221111222212121111222221121121111112211222222111111111111111111111111111111111111", "positions_angstrom": [[4.499, 5.243, 8.244], [2.029, 2.791, 9.91], [0.049, 5.899, 15.142], [9.924, 8.362, 12.464], [9.779, 6.78, 10.377], [5.368, 9.921, 8.074], [5.777, 4.628, 15.621], [8.076, 10.097, 11.396], [8.365, 4.8, 11.244], [0.792, 3.009, 8.894], [7.914, 2.068, 6.62], [8.447, 5.785, 8.753], [2.76, 0.124, 5.88], [0.438, 2.083, 6.11], [8.076, 6.168, 10.317], [2.792, 8.955, 5.466], [2.368, 3.889, 12.335], [7.638, 7.511, 11.254], [0.944, 4.485, 12.786], [4.406, 2.83, 16.823], [0.766, 6.026, 12.394], [0.823, 3.657, 5.725], [3.229, 8.123, 10.815], [6.229, 1.024, 10.057], [7.808, 8.8, 13.687], [8.112, 2.206, 11.509], [2.76, 0.995, 15.003], [3.788, 9.513, 8.267], [1.086, 4.467, 8.176], [6.609, 2.054, 5.615], [2.963, 7.455, 6.297], [3.844, 6.754, 10.263], [4.731, 3.863, 5.99], [4.901, 2.989, 13.614], [4.84, 5.553, 9.801], [4.02, 1.155, 5.461], [3.123, 3.218, 11.02], [1.628, 8.031, 11.015], [3.986, 8.332, 12.265], [8.201, 5.135, 7.296], [9.337, 1.757, 5.867], [6.716, 5.608, 6.727], [0.144, 2.32, 16.441], [8.079, 3.522, 7.324], [2.84, 0.066, 7.499], [6.01, 0.874, 8.49], [6.368, 5.836, 10.077], [5.057, 2.26, 6.147], [9.622, 5.495, 6.526], [9.142, 3.399, 11.156], [4.651, 1.607, 12.85], [3.342, 8.028, 7.774], [1.396, 0.926, 5.419], [5.08, 5.308, 6.715], [0.268, 7.292, 11.488], [4.432, 9.348, 16.524], [7.493, 1.018, 7.811], [7.427, 9.812, 19.237], [6.235, 6.445, 13.472], [1.676, 6.366, 6.314], [4.266, 4.236, 10.567], [7.15, 0.916, 11.39], [9.917, 3.048, 9.763], [4.261, 6.503, 5.916], [3.534, 9.412, 9.875], [9.098, 6.315, 14.557], [0.707, 5.04, 6.663], [8.289, 8.669, 12.15], [0.707, 1.94, 7.692], [3.844, 1.852, 11.468], [5.08, 1.998, 7.76], [6.063, 0.851, 12.597], [9.035, 4.634, 24.042], [5.21, 2.285, 21.885], [5.537, 5.157, 21.618], [3.783, 2.047, 25.147], [7.283, 2.048, 25.149], [8.366, 3.452, 14.766], [5.532, 5.996, 25.522], [3.649, 1.584, 18.149], [1.854, 7.402, 21.484], [5.212, 10.052, 21.745], [9.124, 10.279, 21.887], [7.453, 6.139, 21.442], [0.279, 8.77, 23.766], [9.036, 3.192, 25.571], [3.783, 8.77, 23.763], [2.062, 2.046, 21.683], [5.814, 7.32, 18.383], [3.787, 6.048, 23.563], [10.441, 2.4, 20.311], [7.455, 3.174, 20.603], [7.278, 8.768, 23.764], [9.028, 9.882, 24.049], [7.281, 6.05, 23.563], [9.029, 0.748, 25.521], [1.977, 4.83, 21.946], [0.277, 6.126, 21.485], [5.531, 9.886, 24.052], [7.288, 3.52, 23.755], [2.032, 3.189, 25.565], [8.912, 8.984, 20.367], [7.939, 5.61, 19.52], [9.059, 3.792, 19.62], [9.077, 4.856, 21.872], [0.284, 6.05, 23.562], [5.536, 4.636, 24.04], [5.532, 0.751, 25.528], [0.28, 7.293, 25.152], [4.097, 7.744, 20.223], [3.782, 7.294, 25.152], [5.514, 9.896, 17.64], [9.027, 8.438, 25.576], [8.984, 0.357, 15.514], [6.216, 3.533, 17.234], [3.826, 10.48, 19.745], [5.549, 9.157, 19.854], [0.282, 2.046, 25.145], [2.031, 5.994, 25.518], [3.786, 3.518, 23.753], [2.031, 0.747, 25.519], [0.279, 0.799, 23.562], [9.249, 0.732, 17.968], [0.394, 0.746, 21.453], [7.278, 7.294, 25.153], [0.299, 4.941, 19.804], [1.84, 3.525, 20.232], [2.031, 9.881, 24.047], [3.751, 6.425, 18.198], [3.547, 6.236, 21.464], [0.317, 9.699, 20.069], [10.4, 9.06, 16.814], [2.19, 10.12, 21.862], [3.192, 5.183, 19.821], [3.789, 0.799, 23.564], [2.031, 8.437, 25.574], [7.578, 10.306, 17.241], [5.006, 8.742, 15.139], [7.279, 0.8, 23.565], [0.284, 3.519, 23.751], [5.528, 8.441, 25.581], [2.035, 4.633, 24.04], [9.032, 5.996, 25.52], [5.534, 3.194, 25.566], [0.476, 7.267, 17.486], [3.704, 2.515, 20.039], [4.02, 4.138, 14.901], [3.546, 8.229, 17.215], [7.601, 6.924, 17.946], [0.077, 5.34, 16.708], [2.06, 2.954, 18.289], [5.766, 2.032, 18.87], [3.623, 6.097, 14.197], [1.853, 0.36, 18.107], [7.388, 5.242, 14.573], [0.4, 0.326, 16.965], [0.697, 7.355, 15.318], [8.775, 2.236, 16.052], [7.831, 8.382, 16.593], [9.242, 7.393, 21.549], [5.641, 3.321, 20.291], [0.872, 4.64, 14.451], [6.948, 1.628, 16.483], [5.484, 4.618, 18.795], [3.835, 1.005, 21.521], [10.293, 3.466, 12.324], [9.327, 8.547, 14.865], [1.896, 7.306, 18.78], [3.626, 0.64, 13.706], [3.7, 0.32, 16.25], [6.908, 7.962, 20.854], [2.536, 2.595, 15.201], [7.641, 5.598, 16.745], [1.546, 3.842, 16.576], [3.035, 5.255, 16.801], [8.388, 3.312, 17.771], [2.214, 8.901, 20.051], [4.736, 7.438, 13.742], [1.352, 0.248, 15.227], [9.291, 7.632, 18.723]]}, "structure_after_r2SCAN": {"cell_angstrom": [10.5, 10.5, 31.0], "elements": "O O Si O O O O O O Si Si O Si Si Si O O O Si O O O Si O O O Si Si O O Si O O O Si O Si O O Si O O O O O Si O Si O Si Si O O Si Si Si O O O O O Si O O O O Si Si O O O O Hf O O Hf Hf O O Hf O O O Hf O O O O O O O O O Hf O O O Hf Hf O O Hf O Hf O O Hf O Hf O Hf O O O Hf O Hf Hf O O O O O Hf Hf O Hf Hf Hf Hf O O O O O O Hf O O O O Hf O O Sc O Sc O Ta O O O O O Sc Ta O Ta O O Ta O O O Ta O Sc O O O O O O Sc O O Sc Ta O O", "tags": "011110111000001011111011111000010110111000100010011000110110111011010101211221211111222112112222112221111222212121111222221121121111112211222222111111111111111111111111111111111111", "positions_angstrom": [[4.499, 5.243, 8.244], [2.022, 2.777, 9.916], [0.015, 5.718, 15.138], [9.9, 8.267, 12.516], [9.79, 6.68, 10.441], [5.368, 9.921, 8.074], [5.729, 4.428, 15.674], [8.067, 10.031, 11.429], [8.34, 4.722, 11.244], [0.792, 3.009, 8.894], [7.914, 2.068, 6.62], [8.447, 5.785, 8.753], [2.76, 0.124, 5.88], [0.438, 2.083, 6.11], [8.069, 6.097, 10.321], [2.792, 8.955, 5.466], [2.389, 3.819, 12.356], [7.632, 7.457, 11.228], [0.959, 4.406, 12.788], [4.37, 2.563, 16.869], [0.791, 5.965, 12.46], [0.823, 3.657, 5.725], [3.231, 8.078, 10.817], [6.234, 1.003, 10.063], [7.759, 8.662, 13.686], [8.138, 2.128, 11.525], [2.737, 0.813, 15.006], [3.788, 9.513, 8.267], [1.086, 4.467, 8.176], [6.609, 2.054, 5.615], [2.963, 7.455, 6.297], [3.839, 6.709, 10.262], [4.731, 3.863, 5.99], [4.868, 2.869, 13.65], [4.835, 5.508, 9.799], [4.02, 1.155, 5.461], [3.13, 3.165, 11.018], [1.629, 7.98, 11.061], [4.006, 8.239, 12.272], [8.201, 5.135, 7.296], [9.337, 1.757, 5.867], [6.716, 5.608, 6.727], [0.082, 2.114, 16.458], [8.079, 3.522, 7.324], [2.84, 0.066, 7.499], [6.01, 0.874, 8.49], [6.362, 5.766, 10.099], [5.057, 2.26, 6.147], [9.622, 5.495, 6.526], [9.142, 3.338, 11.152], [4.629, 1.504, 12.85], [3.342, 8.028, 7.774], [1.396, 0.926, 5.419], [5.08, 5.308, 6.715], [0.282, 7.215, 11.531], [4.372, 9.105, 16.546], [7.493, 1.018, 7.811], [7.398, 9.486, 19.239], [6.246, 6.274, 13.487], [1.676, 6.366, 6.314], [4.269, 4.187, 10.574], [7.149, 0.86, 11.389], [9.913, 3.034, 9.756], [4.261, 6.503, 5.916], [3.525, 9.377, 9.883], [9.058, 6.101, 14.552], [0.707, 5.04, 6.663], [8.27, 8.591, 12.149], [0.707, 1.94, 7.692], [3.826, 1.787, 11.475], [5.08, 1.998, 7.76], [6.054, 0.776, 12.593], [8.982, 4.271, 24.058], [5.165, 1.933, 21.905], [5.485, 4.822, 21.653], [3.731, 1.685, 25.164], [7.231, 1.686, 25.166], [8.3, 3.232, 14.789], [5.48, 5.634, 25.539], [3.604, 1.313, 18.158], [1.812, 7.052, 21.517], [5.158, 9.702, 21.768], [9.086, 9.929, 21.91], [7.41, 5.815, 21.445], [0.227, 8.408, 23.782], [8.983, 2.829, 25.588], [3.73, 8.407, 23.779], [2.014, 1.694, 21.695], [5.76, 7.039, 18.384], [3.734, 5.686, 23.58], [10.389, 2.076, 20.336], [7.42, 2.846, 20.636], [7.225, 8.406, 23.781], [8.975, 9.52, 24.065], [7.228, 5.687, 23.58], [8.976, 0.386, 25.538], [1.933, 4.476, 21.964], [0.231, 5.782, 21.505], [5.478, 9.524, 24.068], [7.235, 3.157, 23.772], [1.98, 2.827, 25.582], [8.872, 8.651, 20.379], [7.903, 5.311, 19.537], [9.004, 3.477, 19.634], [9.031, 4.521, 21.888], [0.231, 5.688, 23.579], [5.483, 4.274, 24.057], [5.479, 0.389, 25.544], [0.227, 6.93, 25.168], [4.066, 7.418, 20.264], [3.729, 6.932, 25.168], [5.455, 9.643, 17.668], [8.975, 8.075, 25.593], [8.936, 0.123, 15.517], [6.155, 3.276, 17.241], [3.766, 10.156, 19.77], [5.508, 8.845, 19.861], [0.229, 1.684, 25.162], [1.978, 5.632, 25.535], [3.733, 3.156, 23.77], [1.979, 0.385, 25.535], [0.227, 0.437, 23.579], [9.179, 0.517, 17.958], [0.34, 0.413, 21.465], [7.225, 6.931, 25.169], [0.249, 4.617, 19.824], [1.782, 3.192, 20.24], [1.978, 9.519, 24.063], [3.708, 6.16, 18.216], [3.511, 5.885, 21.474], [0.277, 9.39, 20.074], [10.356, 8.854, 16.843], [2.128, 9.772, 21.895], [3.135, 4.879, 19.826], [3.736, 0.437, 23.581], [1.978, 8.074, 25.591], [7.518, 10.064, 17.261], [4.99, 8.527, 15.175], [7.226, 0.437, 23.582], [0.231, 3.157, 23.768], [5.476, 8.078, 25.597], [1.982, 4.271, 24.057], [8.979, 5.634, 25.537], [5.481, 2.831, 25.583], [0.47, 7.071, 17.47], [3.653, 2.196, 20.07], [3.959, 4.018, 14.901], [3.481, 7.991, 17.252], [7.574, 6.681, 17.961], [0.052, 5.165, 16.706], [2.033, 2.718, 18.294], [5.732, 1.7, 18.904], [3.616, 5.985, 14.208], [1.796, 0.156, 18.107], [7.336, 5.032, 14.583], [0.359, 0.115, 16.958], [0.648, 7.18, 15.305], [8.717, 1.998, 16.053], [7.798, 8.142, 16.626], [9.201, 7.058, 21.559], [5.607, 2.982, 20.304], [0.876, 4.484, 14.46], [6.895, 1.385, 16.495], [5.45, 4.307, 18.845], [3.784, 0.67, 21.534], [10.294, 3.416, 12.318], [9.292, 8.355, 14.827], [1.857, 7.005, 18.815], [3.619, 0.514, 13.706], [3.653, 0.082, 16.251], [6.876, 7.642, 20.857], [2.507, 2.407, 15.239], [7.645, 5.377, 16.75], [1.483, 3.626, 16.588], [3.009, 5.011, 16.804], [8.325, 3.068, 17.78], [2.175, 8.551, 20.119], [4.753, 7.291, 13.72], [1.319, 0.066, 15.23], [9.281, 7.338, 18.734]]}, "run_times": ["melt and quench of 2 cells with the learned potential PET-MAD, 64 runs (180 atoms): 2,666 to 7,675 s each on 4 vCPUs (AMD EPYC, Intel Xeon).", "r²SCAN relaxation, 128 runs (180 atoms): 144 to 955 s each on 16 vCPUs (AMD EPYC, Intel Xeon).", "HSE06 single point, 4 runs (180 atoms): 532 to 933 s each on 16 vCPUs (AMD EPYC)."]}